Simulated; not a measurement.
{"formula": "SrPt4ZnSb", "space_group": "R-3", "property": "Bader charges", "method": {"name": "r²SCAN, with Bader's analysis of the density", "program": "our DFT code", "known_error": "In our tests on over 100 crystals, our DFT code's and VASP's mean charges of an element differed by 0.01 e in the median, and by about 0.3 e at most, in perchlorates, where our DFT code's match a calculation with all the electrons."}, "notes": ["A Bader charge is not an oxidation state: in a salt it's usually smaller, and in an alloy it also counts how the atoms share the space.", "Our own script averages the atoms' charges, and gives any maximum of the density on a bond between two like atoms of a non-metal or metalloid to those atoms.", "Electrons between the atoms, as in an electride, count as an atom's unless the density has a maximum there.", "The values leave out spin–orbit coupling."], "values": {"mean_charges_e": {"Sr": 1.42, "Pt": -0.65, "Zn": 0.47, "Sb": 0.71}, "mean_basin_volumes_Å3": {"Sr": 16.4, "Pt": 20.6, "Zn": 12.4, "Sb": 19.0}}, "structure": {"cell": {"a": 5.453, "c": 30.312}, "sites": [["Sr", "3a", 0, 0, 0], ["Sr", "3b", 0, 0, 0.5], ["Pt", "6c", 0, 0, 0.1881], ["Pt", "18f", 0.0006, 0.4556, 0.0689], ["Zn", "6c", 0, 0, 0.3334], ["Sb", "6c", 0, 0, 0.1048]], "relaxed_in": "r²SCAN", "starting_structure": "a calculated one, made by putting other elements into a structure from the Materials Project or the Crystallography Open Database and relaxing it with the learned potential PET-OMat"}, "ground_state": {"method": "r²SCAN", "program": "our DFT code", "energy_above_hull_meV_per_atom": 19, "magnetic_order": "none"}, "run_times": {"this_property": ["Our DFT code, r²SCAN single point with Bader charges (14 atoms, 392 k-points): 17 s on 16 vCPUs (AMD EPYC)."]}}